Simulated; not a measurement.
{"series": "the step the O vacancy + H₂ → 2 H on its cations, at the O vacancy of amorphous Al₂O₃ in a stack of amorphous Al₂O₃ on amorphous InGaZnO₄, by its depth at interface 1, amorphous InGaZnO₄ under amorphous Al₂O₃", "what_changes": "its depth, and with it the local bonds and strain, which differ from site to site", "about": "These values are gathered from the members' own records, and the series may have further members that aren't given here. A pair of members is compared in the methods that have both. The methods disagree on it if two put it in opposite orders, each by more than any stated margin, and it's otherwise too close to tell if one is within that margin. Signs are counted likewise. A percentage is null where the mean size is within the margin. Agreement between methods doesn't show that they're right.", "quantities": [{"quantity": "the reverse barrier, in eV", "methods_and_checks": ["Plane-wave PAW DFT, with waves that fade out about a cutoff of 510 eV and end at 561, the one k-point (¼, ¼, ¼) and 0.01 eV of Gaussian smearing. A learned potential proposed each route, and r²SCAN and HSE06 each relaxed its ends and its elastic band, unless a member's note says otherwise. The other hybrids are single points on HSE06's path, and the other functionals on r²SCAN's. Each member has its own lowest route, so the partner atoms can differ, as well as what the series changes. A route has a start and an end. Each is this route's own local minimum, with the reactants or the products side by side, and their lowest form can lie well under it. A site alone was relaxed once from the clean stack's structure, with no search for lower forms. Against 10 measured activation energies of H₂'s reaction with dangling bonds and of the H's loss, with zero-point terms, HSE06 was 0.35 eV off on average (16% of their size). That missed our marks, but beat predicting no change between like cases. The others' mean misses were: HISS 0.36 eV (17%), r²SCAN 0.39 eV (18%). At the Si and Ge of a channel, its barriers counted from H₂ in the gas were on average 0.33 eV too low (21%), and its energies to free an H atom 0.48 eV too high (18%). Some of the measured barriers count from H₂ dissolved in the oxide, which could move that first error by 0.1 eV (6%) either way. Those are all in Si, SiGe, SiC or SiO₂, and no other material's, passivant's or step's energy was checked."], "members": [{"member": "at a depth of 0.6 Å (O134, which was bonded to three Al)", "note": "In HSE06 the program warned that an end may lie above its minimum, which would make the barrier from it too low. In HSE06 and r²SCAN an atom over 5 Å away moves by over 0.4 Å between the ends, so the energies may include a change in the stack itself. The two paths differ in whether In22–O65, In25–O117, Zn43–O85, Zn44–O104, Zn53–O102, Ga6–O258, In39–O102, Zn44–O264 and Zn53–O129 change, so some of the functionals' spread may come from that. ", "HSE06": 0.88, "HISS": 0.88, "r²SCAN": 0.92, "r²SCAN+rVV10": 0.92, "RPBE": 1.23}, {"member": "at a depth of 1.2 Å (O101, which was bonded to two Al and one Ga)", "note": "In HSE06 and r²SCAN an atom over 5 Å away moves by over 0.4 Å between the ends, so the energies may include a change in the stack itself. The two paths differ in whether In21–O72 and O139–Al141 change, so some of the functionals' spread may come from that.", "HSE06": 1.23, "HISS": 1.5, "r²SCAN": 1.17, "r²SCAN+rVV10": 1.16, "RPBE": 0.83}, {"member": "at a depth of 2.0 Å (O122, which was bonded to two Al and one In)", "note": "The two paths differ in whether Ga6–O258 and Zn59–O84 change, so some of the functionals' spread may come from that.", "HSE06": 0.91, "HISS": 1.06, "r²SCAN": 0.81, "r²SCAN+rVV10": 0.8, "RPBE": 0.86}], "agreement": {"margin": 0.05, "all methods": {"on_each_member's_sign": {"agree": 3, "disagree": 0}, "on_each_pair's_order": {"agree": 0, "disagree": 2, "too_close_to_tell": 1}}, "HISS against HSE06": {"on_each_member's_sign": {"agree": 3, "disagree": 0}, "on_each_pair's_order": {"agree": 2, "disagree": 0, "too_close_to_tell": 1}, "mean_difference": 0.14, "mean_absolute_difference_as_percent_of_the_mean_size": 13.9, "mean_absolute_difference_in_changes_between_members_as_percent_of_their_mean_size": 77.1}, "r²SCAN against HSE06": {"on_each_member's_sign": {"agree": 3, "disagree": 0}, "on_each_pair's_order": {"agree": 2, "disagree": 0, "too_close_to_tell": 1}, "mean_difference": -0.04, "mean_absolute_difference_as_percent_of_the_mean_size": 6.6, "mean_absolute_difference_in_changes_between_members_as_percent_of_their_mean_size": 40.0}, "r²SCAN+rVV10 against HSE06": {"on_each_member's_sign": {"agree": 3, "disagree": 0}, "on_each_pair's_order": {"agree": 2, "disagree": 0, "too_close_to_tell": 1}, "mean_difference": -0.0467, "mean_absolute_difference_as_percent_of_the_mean_size": 7.3, "mean_absolute_difference_in_changes_between_members_as_percent_of_their_mean_size": 42.9}, "RPBE against HSE06": {"on_each_member's_sign": {"agree": 3, "disagree": 0}, "on_each_pair's_order": {"agree": 0, "disagree": 1, "too_close_to_tell": 2}, "mean_difference": -0.0333, "mean_absolute_difference_as_percent_of_the_mean_size": 26.5, "mean_absolute_difference_in_changes_between_members_as_percent_of_their_mean_size": 214.3}}}]}